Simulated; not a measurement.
{"formula": "Sr2Cu4Ge3Sb", "space_group": "P-4m2", "property": "electric field gradients and quadrupole couplings", "method": {"name": "r²SCAN", "program": "dft", "known_error": "In our tests on 74 crystals, 83 quadrupole couplings of various elements lay typically 10% from the measured ones, and within 25% four times in five, though small ones can be far off."}, "notes": ["The gradients are for atoms at rest. Vzz is the tensor's principal value of largest size. A coupling is the size of eQVzz/h, for the isotope's tabulated quadrupole moment Q (Stone, IAEA, INDC(NDS)-0833, 2021). A site's number counts its element's sites in the structure's order.", "Spin–orbit coupling is left out, which can move the gradients at and beside Sb. In our tests it moved some heavy elements' by next to nothing, and Bi's in Bi₂Se₃ by over half."], "caution": "Some of these results are doubtful; see the notes after them.", "values": {"sites": {"Sr": {"Vzz_1e21_V_per_m2": 2.14, "asymmetry": 0.26, "isotope": "87Sr", "quadrupole_coupling_size_MHz": 15.8, "highest_NQR_line_MHz": 2.61}, "Cu1": {"Vzz_1e21_V_per_m2": 0.06, "asymmetry": 0.0, "Vzz_axis": "along c", "isotope": "63Cu", "quadrupole_coupling_size_MHz": 0.304, "highest_NQR_line_MHz": 0.152}, "Cu2": {"Vzz_1e21_V_per_m2": -0.05, "asymmetry": 0.0, "Vzz_axis": "along c", "isotope": "63Cu", "quadrupole_coupling_size_MHz": 0.29, "highest_NQR_line_MHz": 0.145}, "Cu3": {"Vzz_1e21_V_per_m2": -1.81, "asymmetry": 0.08, "Vzz_axis": "along c (towards a neighbouring Ge)", "isotope": "63Cu", "quadrupole_coupling_size_MHz": 9.61, "highest_NQR_line_MHz": 4.81}, "Ge1": {"Vzz_1e21_V_per_m2": -14.9, "asymmetry": 0.0, "isotope": "73Ge", "quadrupole_coupling_size_MHz": 70.8, "highest_NQR_line_MHz": 11.8}, "Ge2": {"Vzz_1e21_V_per_m2": 0.73, "asymmetry": 0.82, "isotope": "73Ge", "quadrupole_coupling_size_MHz": 3.47, "highest_NQR_line_MHz": 0.546}, "Sb": {"Vzz_1e21_V_per_m2": -18.0, "asymmetry": 0.0, "isotope": "121Sb", "quadrupole_coupling_size_MHz": 236, "highest_NQR_line_MHz": 70.8}}}, "structure": {"cell": {"a": 4.342, "c": 10.299}, "sites": [["Sr", "2g", 0, 0.5, 0.2366], ["Cu", "1a", 0, 0, 0], ["Cu", "1b", 0.5, 0.5, 0], ["Cu", "2g", 0, 0.5, 0.6415], ["Ge", "1c", 0.5, 0.5, 0.5], ["Ge", "2g", 0, 0.5, 0.8795], ["Sb", "1d", 0, 0, 0.5]], "relaxed_in": "r²SCAN", "starting_structure": "a calculated one from the Alexandria database"}, "ground_state": {"method": "r²SCAN", "program": "dft", "energy_above_hull_meV_per_atom": 91, "magnetic_order": "none"}, "notes_on_the_results": {"notes": ["At Cu1, a coarser mesh of k-points changes the gradient by 26%.", "At Cu2, a coarser mesh of k-points changes the gradient by 30%.", "By Löwdin's projections, Cu1's d orbitals hold 9.70 electrons, and dxy + dx²−y² − (dxz + dyz)/2 − dz² is −0.01, with z along the axis of Vzz; Cu2's d orbitals hold 9.70 electrons, and dxy + dx²−y² − (dxz + dyz)/2 − dz² is −0.01, with z along the axis of Vzz; Cu3's d orbitals hold 9.72 electrons, and dxy + dx²−y² − (dxz + dyz)/2 − dz² is 0.00, with z along the axis of Vzz. These counts move charge from anions to cations, so they compare only between sites with like neighbours, and to about 0.03 electron. A positive imbalance makes Vzz more positive, but uneven p orbitals, which aren't counted, often outweigh it.", "At Sr, Ge1, Ge2 and Sb, a coarser mesh of k-points may change the gradient by up to a quarter, or by 0.04 × 10²¹ V/m² where it is small.", "Where the asymmetry is near 1, Vzz's sign and axis say little."]}, "run_times": {"this_property": ["r²SCAN single point with electric field gradients (10 atoms, 2,000 k-points): 24 s on 16 vCPUs (AMD EPYC).", "r²SCAN single point with electric field gradients (10 atoms, 968 k-points): 60 s on 4 vCPUs (Intel Xeon).", "r²SCAN single point (10 atoms, 432 k-points): 51 s on 4 vCPUs (Intel Xeon).", "Together these used 14 vCPU-minutes."]}}